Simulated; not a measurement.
{"formula": "SrNiSn3", "space_group": "Cmmm", "property": "electric field gradients and quadrupole couplings", "method": {"name": "r²SCAN", "program": "our DFT code", "known_error": "In our tests on 74 crystals, 83 quadrupole couplings of various elements lay typically 10% from the measured ones, and within 25% four times in five, though small ones can be far off."}, "notes": ["The gradients are for atoms at rest. Vzz is the tensor's principal value of largest size. A coupling is the size of eQVzz/h, for the isotope's tabulated quadrupole moment Q (Stone, IAEA, INDC(NDS)-0833, 2021). A site's number counts its element's sites in the structure's order.", "Spin–orbit coupling is left out, which can move the gradients at and beside Sn. In our tests it moved some heavy elements' by next to nothing, and Bi's in Bi₂Se₃ by over half.", "The gradient at Ni is less sure than the known error says. In our repeats of gradients over 0.3 × 10²¹ V/m² that passed our other checks, our DFT code's and VASP's sizes differed by over a quarter at 17 of 48 sites of Ni and 12 of 44 of Ir, against 4% of all others."], "caution": "Some of these results are doubtful; see the notes after them.", "structure": {"cell": {"a": 4.531, "b": 24.213, "c": 4.579}, "sites": [["Sr", "4i", 0, 0.1686, 0], ["Ni", "4j", 0, 0.3911, 0.5], ["Sn", "4i", 0, 0.4408, 0], ["Sn", "4j", 0, 0.0594, 0.5], ["Sn", "4j", 0, 0.2865, 0.5]], "relaxed_in": "r²SCAN", "starting_structure": "a calculated one from the Alexandria database"}, "values": {"sites": {"Sr": {"Vzz_1e21_V_per_m2": -1.46, "asymmetry": 0.5, "isotope": "87Sr", "quadrupole_coupling_size_MHz": 10.7, "highest_NQR_line_MHz": 1.75}, "Ni": {"Vzz_1e21_V_per_m2": -3.75, "asymmetry": 0.29, "Vzz_axis": "along b (towards a neighbouring Sn)", "isotope": "61Ni", "quadrupole_coupling_size_MHz": 14.7, "highest_NQR_line_MHz": 7.44}, "Sn1": {"Vzz_1e21_V_per_m2": 17.1, "asymmetry": 0.24}, "Sn2": {"Vzz_1e21_V_per_m2": 17.7, "asymmetry": 0.06}, "Sn3": {"Vzz_1e21_V_per_m2": 9.97, "asymmetry": 0.21}}}, "ground_state": {"method": "r²SCAN", "program": "our DFT code", "energy_above_hull_meV_per_atom": 2, "magnetic_order": "none"}, "notes_on_the_results": {"notes": ["By Löwdin's projections, Ni's d orbitals hold 8.96 electrons, and dxy + dx²−y² − (dxz + dyz)/2 − dz² is −0.10, with z along the axis of Vzz. These counts move charge from anions to cations, so they compare only between sites with like neighbours, and to about 0.03 electron. A positive imbalance makes Vzz more positive, but uneven p orbitals, which aren't counted, often outweigh it.", "At Sr, Sn1, Sn2 and Sn3, a coarser mesh of k-points may change the gradient by up to a quarter, or by 0.04 × 10²¹ V/m² where it is small."]}, "run_times": {"this_property": ["Our DFT code, r²SCAN single point with electric field gradients, 2 runs (10 atoms): 22 s (800 k-points) and 46 s (1,600 k-points) on 16 vCPUs (AMD EPYC).", "Our DFT code, r²SCAN single point (10 atoms, 432 k-points): 16 s on 16 vCPUs (AMD EPYC).", "Together these used 22 vCPU-minutes."]}}